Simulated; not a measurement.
{"formula": "MgMnP2O7", "space_group": "C2", "property": "magnetic ordering temperature, exchange couplings and magnons", "method": {"name": "r²SCAN+U (U = 1.7 eV on Mn) fit to collinear orders' energies, with a classical Monte Carlo", "program": "The DFT code and UppASD 6.0.2", "known_error": "On oxides and fluorides with a U it was mostly too low, and came within a quarter of the measured ordering temperature for 7 of 9 in our first test but only 1 of 11 in a second, where it gave 0.1 to 2 times the measured one, and it was far too high for a ferromagnetic iodide."}, "notes": ["The couplings are from the energies of collinear orders, with the relaxed crystal held. 10 runs were made, in cells of up to 22 atoms. The k-meshes have 36 to 48 points.", "They are fitted to E = −Σ J e·e over pairs of unit vectors, so a positive J favours parallel spins. There are 5 couplings, out to 7.1 Å, which take in those of longer bonds. They have as many terms as there are energies, so nothing tests the fit.", "The magnons are from linear spin-wave theory without anisotropy.", "The Curie–Weiss temperature is much rougher than an ordering temperature, and can have the wrong sign where couplings compete.", "A coupling's neighbours are the number of such pairs that an atom of its first site has, on average.", "With the same couplings, quantum spins S would have mean-field and Curie–Weiss temperatures (S + 1)/S times as large as these classical ones.", "With a U the couplings and magnons may still be too strong. Classical spins order too low, which can hide that in the temperature.", "The remaining notes are on the crystal's structure and ground state.", "In our tests on oxides of divalent Mn or Ni, the gap in r²SCAN with a U was mostly too narrow, by up to 1.8 eV.", "r²SCAN+U can choose the wrong magnetic order, or give one to a crystal that really has none."], "values": {"neel_temperature_K": 4.1, "mean_field_temperature_K": 5.8, "curie_weiss_temperature_K": -4.7, "model_keeps_the_order": true, "magnon_bandwidth_meV": 0.66, "fastest_magnon_speed_km_per_s": 0.4, "slowest_magnon_speed_km_per_s": 0.1, "mean_spins_with_what_they_induce_μB": {"Mn": 5.0}, "chief_couplings": [{"pair": "Mn–Mn", "distance_Å": 4.52, "neighbours": 2, "spins": "opposed", "J_meV": -0.05}, {"pair": "Mn–Mn", "distance_Å": 5.33, "neighbours": 4, "spins": "parallel", "J_meV": 0.04}, {"pair": "Mn–Mn", "distance_Å": 6.5, "neighbours": 4, "spins": "opposed", "J_meV": -0.31}, {"pair": "Mn–Mn", "distance_Å": 6.55, "neighbours": 2, "spins": "parallel", "J_meV": 0.0}, {"pair": "Mn–Mn", "distance_Å": 7.08, "neighbours": 2, "spins": "opposed", "J_meV": -0.01}]}, "structure": {"cell": {"a": 6.549, "b": 8.401, "c": 4.522, "beta": 102.93}, "sites": [["Mg", "2a", 0, 0, 0], ["Mn", "2a", 0, 0.3806, 0], ["P", "4c", 0.2156, 0.6793, 0.4088], ["O", "2b", 0, 0.6387, 0.5], ["O", "4c", 0.1258, 0.1858, 0.2889], ["O", "4c", 0.201, 0.8343, 0.2351], ["O", "4c", 0.2448, 0.5359, 0.2141]], "relaxed_in": "r²SCAN+U (U = 1.7 eV on Mn)", "starting_structure": "a calculated one from the Materials Project"}, "ground_state": {"method": "r²SCAN+U", "program": "dft", "energy_above_hull_meV_per_atom": 0, "magnetic_order": "antiferromagnetic"}, "notes_on_the_results": {"notes": ["All of one atom's couplings add up to: Mn +1.49 meV. In such a sum each counts as positive where it favours this order. In the model, parallel spins lie 1.4 meV per spin above this order, with the structure held.", "In the model this order is stable against every small turn, so no spiral, canting or other order lies lower."]}, "run_times": {"this_property": ["r²SCAN+U single point, 6 runs (22 atoms, spin-polarised): from 21 s to 32 s (both of those: 36 k-points) on 4 vCPUs (AMD EPYC), summing to 2.6 min.", "r²SCAN+U single point, 4 runs (22 atoms, spin-polarised): from 9 s (40 k-points) to 13 s (48 k-points) on 16 vCPUs (AMD EPYC), summing to 46 s.", "UppASD, classical Heisenberg Monte Carlo temperature scan with the model's ground state and spin waves (2 spins and 14 couplings per cell, supercells of some thousands of spins): 16 s on 16 vCPUs (Intel Xeon).", "Together these used 27 vCPU-minutes."]}}